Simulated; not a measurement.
{"formula": "K3UTe4", "space_group": "P2/c", "property": "Bader charges", "method": {"name": "r²SCAN+rVV10, with Bader's analysis of the density", "program": "our DFT code", "known_error": "In our tests on over 100 crystals, our DFT code's and VASP's mean charges of an element differed by 0.01 e in the median, and by about 0.3 e at most, in perchlorates, where our DFT code's match a calculation with all the electrons."}, "notes": ["Sites are numbered by element in the order of the structure's list, and are given only where an element's atoms differ by 0.05 e or more.", "A Bader charge is not an oxidation state: in a salt it's usually smaller, and in an alloy it also counts how the atoms share the space.", "Our own script averages the atoms' charges, and gives any maximum of the density on a bond between two like atoms of a non-metal or metalloid to those atoms.", "The values leave out spin–orbit coupling.", "The remaining notes are on the crystal's structure and ground state.", "A partly filled 5f shell has several states in r²SCAN, and a calculation can end in one that is up to 0.1 eV per atom above the lowest, with another gap and another ranking of the magnetic orders.", "The ground state's moments on uranium are the spins alone, without the orbital moments that spin–orbit coupling brings. The real moments on uranium, and their order, may be quite different, or they may vanish.", "With moments on an open 5f shell, the gap in r²SCAN+rVV10 was typically one to two thirds of HSE06's in our tests, both without spin–orbit coupling, which may narrow them.", "r²SCAN+rVV10 can choose the wrong magnetic order, or give one to a crystal that really has none."], "values": {"mean_charges_e": {"K": 0.79, "U": 1.78, "Te": -1.04}, "charges_of_unlike_sites_e": {"Te1": -1.09, "Te2": -0.99}, "mean_basin_volumes_Å3": {"K": 23.0, "U": 22.4, "Te": 54.1}}, "structure": {"cell": {"a": 8.537, "b": 9.658, "c": 7.936, "beta": 109.75}, "sites": [["K", "2e", 0, 0.1099, 0.25], ["K", "2e", 0, 0.6171, 0.25], ["K", "2f", 0.5, 0.8851, 0.25], ["U", "2f", 0.5, 0.3752, 0.25], ["Te", "4g", 0.2731, 0.1642, 0.033], ["Te", "4g", 0.2985, 0.3958, 0.5002]], "relaxed_in": "r²SCAN+rVV10", "starting_structure": "a calculated one from the Alexandria database"}, "ground_state": {"method": "r²SCAN+rVV10", "program": "our DFT code", "energy_above_hull_meV_per_atom": 28, "magnetic_order": "antiferromagnetic"}, "run_times": {"this_property": ["Our DFT code, r²SCAN+rVV10 single point with Bader charges (32 atoms, 36 k-points, spin-polarised): 4.2 min on 16 vCPUs (Intel Xeon)."]}}